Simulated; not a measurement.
{"formula": "NaBO2", "space_group": "R-3c", "property": "relaxed structure and ground state", "method": {"name": "revPBE+D3", "program": "dft", "in_general": "The crystal is relaxed with density functional theory in a plane-wave PAW code, using revPBE+D3, with spin. That is revPBE, a GGA functional, with the D3(BJ) correction for dispersion forces. DFT starts from a learned potential's guess (PET-MAD or PET-OMat) where that lies near the starting structure, and from the starting structure too where the guess goes far. A few collinear magnetic orders are tried wherever a moment survives, and the relaxation keeps the starting symmetry unless such an order lowers it. All this is at 0 K, for perfectly ordered crystals, without zero-point energy, spin–orbit coupling or a Hubbard U."}, "values": {"volume_Å3_per_atom": 10.91, "density_g_per_cm3": 2.5, "formation_energy_eV_per_atom": -2.244, "band_gap_eV": 4.53, "least_direct_gap_eV": 4.53, "magnetic_order": "none"}, "structure": {"cell": {"a": 11.989, "c": 6.309}, "sites": [["Na", "18e", 0.4397, 0, 0.25], ["B", "18e", 0.1205, 0, 0.25], ["O", "18e", 0.2304, 0, 0.25], ["O", "18e", 0.8836, 0, 0.25]], "relaxed_in": "revPBE+D3", "starting_structure": "a calculated one from the Materials Project", "before_relaxation": {"space_group": "R-3c", "cell": {"a": 11.839, "c": 6.311}, "sites": [["Na", "18e", 0.4368, 0, 0.25], ["B", "18e", 0.1218, 0, 0.25], ["O", "18e", 0.2323, 0, 0.25], ["O", "18e", 0.8832, 0, 0.25]]}}, "notes_on_the_results": {"notes": ["Relaxed NaBO₂: space group R-3c, 24 atoms in the primitive cell, 10.91 Å³ per atom, 2.50 g/cm³", "Neighbours: Na has 7 O at 2.45 to 2.58 Å. B has 3 O (1 at 1.32 and 2 at 1.42 Å). O1 has 1 B at 1.32 Å and 5 Na (2 at 2.45, 1 at 2.51 and 2 at 2.58 Å). O2 has 2 B at 1.42 Å (123° apart) and 2 Na at 2.49 Å. The shortest Na–B distance is 2.84 Å and Na–Na 3.05 Å.", "Formation energy: −2.244 eV per atom, from bcc Na (space group Im-3m), α-rhombohedral B (space group R-3m) and O₂ molecules.", "Magnetism: no moments survive from a start with parallel spins.", "Band gap (revPBE+D3): 4.53 eV, direct, at Γ."]}, "run_times": {"this_calculation": ["The learned potential PET-MAD, first guess at the structure, which DFT may not use (24 atoms): 12 s on 4 vCPUs (Intel Xeon).", "revPBE+D3 single point, 2 runs (24 atoms): 8 s (54 k-points, spin-polarised) and 8 s (175 k-points) on 4 vCPUs (AMD EPYC).", "revPBE+D3 relaxation (24 atoms, 54 k-points, 6 steps): 8 s on 4 vCPUs (AMD EPYC).", "revPBE+D3 single point with band energies, 2 runs (24 atoms, 54 k-points): 5 s (bands at 3 k-points) and 9 s (bands at 48 k-points) on 4 vCPUs (AMD EPYC).", "s-dftd3, D3 dispersion energies at several volumes (24 atoms): 2 s on 4 vCPUs (Intel Xeon).", "Together these used 3.5 vCPU-minutes."]}}